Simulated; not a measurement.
{"formula": "GdCoC", "space_group": "P4_2/mmc", "property": "surface energy and work function", "of": {"face": "(0 0 1)", "terminations": ["half a plane of Gd, with CoC at 1.77 Å beneath it as cut", "half a plane of Gd, with CoC at 1.77 Å beneath it as cut"]}, "method": {"name": "r²SCAN on a slab", "program": "dft", "known_error": "In our r²SCAN tests on four faces of Fe and Ni, work functions were 0.25 to 1.0 eV too low, and Fe's mean surface energy matched measurement; other magnets' are untested."}, "notes": ["The slab was started in the crystal's magnetic order, and no other was tried at the face.", "The surface stress is rough: in our test on one face of a metal, it went from 0.8 to 1.9 N/m with the mesh and the thickness.", "The moments are sizes, for each element's outermost atoms, however deep those lie. Each is within a sphere whose radius is about 0.4 of its atom's shortest bond, so a change in that bond at the face changes the value by that alone.", "The cut leaves half of one plane on each side, and a face that ends in a whole plane can have very different values.", "The slab's two sides end in the same planes, but their atoms may lie differently, so its energy and stress are their means, and any pair of numbers has one for each.", "The slab is bare and stoichiometric. A learned potential (PET-OMat, with Tb for Gd) chose its cut and starting positions, from which r²SCAN relaxed it. A reconstruction may have been missed, and no other thickness was tried.", "The remaining notes are on the crystal's structure and ground state.", "r²SCAN can give a metal moments that are too large, or that the real one lacks, and can choose the wrong order."], "values": {"mean_surface_energy_J_per_m2": 1.99, "work_function_eV": [2.64, 2.09], "mean_tensile_surface_stress_averaged_over_directions_N_per_m": 1.0, "outer_atoms_move_out_from_slab_middle_A": [{"Gd": -0.21}, {"Gd": -0.3}], "moment_within_spheres_of_topmost_atoms_μB": [{"Gd": 6.93, "Co": 1.38}, {"Gd": 6.93, "Co": 1.13}], "their_moment_within_spheres_in_the_crystal_μB": [{"Gd": 6.95, "Co": 1.28}, {"Gd": 6.95, "Co": 1.28}]}, "structure": {"cell": {"a": 3.643, "c": 7.082}, "sites": [["Gd", "2e", 0, 0, 0.25], ["Co", "2b", 0.5, 0.5, 0], ["C", "2c", 0, 0.5, 0]], "relaxed_in": "r²SCAN", "starting_structure": "a calculated one from the Materials Project", "slab": {"atoms": 48, "thickness_A": 14.2, "surface_cell": {"a": 5.15, "b": 10.3, "gamma": 90.0}}}, "ground_state": {"method": "r²SCAN", "program": "dft", "energy_above_hull_meV_per_atom": 0, "magnetic_order": "antiferromagnetic"}, "notes_on_the_results": {"notes": ["The cut breaks 30.1 Gd–Co (3.13 Å), 15.1 Gd–C (2.54 Å) and 15.1 Gd–Gd (3.54 to 3.64 Å) bonds per nm², for the two new faces together."]}, "run_times": {"this_property": ["The learned potential PET-OMat, first guess at the structure, which DFT may not use (12 atoms): 8 s on 4 vCPUs (AMD EPYC).", "The learned potential PET-OMat, screening and relaxations of candidate slabs, 3 runs (at most 96 atoms): from 87 s (1 face) to 6.2 min (12 faces) on 16 vCPUs (AMD EPYC), summing to 10 min.", "r²SCAN relaxation in a fixed cell, 4 runs (spin-polarised, cell with vacuum): from 2.4 min (36 atoms, 30 k-points, 7 steps) to 33 min (72 atoms, 15 k-points, 6 steps) on 16 vCPUs, summing to 93 min.", "r²SCAN relaxation in a fixed cell (96 atoms, 15 k-points, spin-polarised, cell with vacuum, 7 steps): 7.7 min on 32 vCPUs (AMD EPYC).", "r²SCAN single point, 5 runs (spin-polarised): from 2.4 min (36 atoms, 64 k-points, cell with vacuum) to 21 min (48 atoms, 66 k-points, cell with vacuum) on 16 vCPUs, summing to 66 min.", "r²SCAN single point (12 atoms, 1,176 k-points, spin-polarised): 4.3 min on 4 vCPUs (Intel Xeon 6975P-C).", "r²SCAN single point (96 atoms, 28 k-points, spin-polarised, cell with vacuum): 6.6 min on 32 vCPUs (AMD EPYC).", "r²SCAN single point, 3 runs (spin-polarised): from 5 s (12 atoms, 1,152 k-points) to 9 s (24 atoms, 588 k-points) on one H100 GPU, summing to 21 s.", "Together these used 53 vCPU-hours and 21 s of an H100.", "These runs were for 5 cuts of its faces together."]}}